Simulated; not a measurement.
{"formula": "Cu2NiSnSe4", "space_group": "P1", "property": "electric field gradients and quadrupole couplings", "method": {"name": "r²SCAN", "program": "our DFT code", "known_error": "In our tests on 74 crystals, none a known magnet or with a U, 83 quadrupole couplings lay typically 10% from the measured ones, but small ones can be far off, and in four salts with nearly degenerate d orbitals Fe's Mössbauer splittings were mostly 1.6 to 3 times too large."}, "notes": ["The gradients are for atoms at rest. Vzz is the tensor's principal value of largest size. A coupling is the size of eQVzz/h, for the isotope's tabulated quadrupole moment Q (Stone, IAEA, INDC(NDS)-0833, 2021). A site's number counts its element's sites in the structure's order.", "Spin–orbit coupling is left out, which can move the gradients at and beside Sn. In our tests it moved some heavy elements' by next to nothing, and Bi's in Bi₂Se₃ by over half.", "The gradients are those of the magnetic state, whose order, uneven filling of the orbitals or slight distortion can give a site a gradient or an asymmetry that the structure's symmetry forbids. Where it makes a site's atoms differ, the largest is given. An NQR line leaves out the hyperfine field of that order, which would split it.", "The remaining notes are on the crystal's structure and ground state.", "r²SCAN can choose the wrong magnetic order, or give one to a crystal that really has none."], "caution": "Some of these results are doubtful; see the notes after them.", "structure": {"cell": {"a": 5.675, "b": 6.835, "c": 10.575, "alpha": 77.96, "beta": 74.47, "gamma": 65.5}, "sites": [["Cu", "1a", 0, 0, 0], ["Cu", "1a", 0.006, 0.5003, 0.4993], ["Cu", "1a", 0.2303, 0.3767, 0.1244], ["Cu", "1a", 0.2791, 0.87, 0.6264], ["Ni", "1a", 0.7418, 0.1421, 0.384], ["Ni", "1a", 0.7688, 0.6067, 0.8678], ["Sn", "1a", 0.4959, 0.7532, 0.2496], ["Sn", "1a", 0.5097, 0.2438, 0.7523], ["Se", "1a", 0.0851, 0.0805, 0.1906], ["Se", "1a", 0.1204, 0.5809, 0.681], ["Se", "1a", 0.3667, 0.4174, 0.3112], ["Se", "1a", 0.3816, 0.909, 0.8228], ["Se", "1a", 0.6218, 0.3188, 0.9543], ["Se", "1a", 0.6446, 0.8227, 0.4428], ["Se", "1a", 0.8836, 0.6875, 0.0463], ["Se", "1a", 0.9127, 0.1759, 0.557]], "relaxed_in": "r²SCAN", "starting_structure": "a calculated one from the Materials Project"}, "values": {"sites": {"Cu1": {"Vzz_1e21_V_per_m2": 0.99, "asymmetry": 0.28, "Vzz_axis": "at 45° to its shortest bond (to Se)", "isotope": "63Cu", "quadrupole_coupling_size_MHz": 5.24, "highest_NQR_line_MHz": 2.66}, "Cu2": {"Vzz_1e21_V_per_m2": 0.68, "asymmetry": 0.28, "Vzz_axis": "at 41° to its shortest bond (to Se)", "isotope": "63Cu", "quadrupole_coupling_size_MHz": 3.64, "highest_NQR_line_MHz": 1.84}, "Cu3": {"Vzz_1e21_V_per_m2": 0.79, "asymmetry": 0.54, "Vzz_axis": "at 41° to its shortest bond (to Se)", "isotope": "63Cu", "quadrupole_coupling_size_MHz": 4.19, "highest_NQR_line_MHz": 2.19}, "Cu4": {"Vzz_1e21_V_per_m2": -0.93, "asymmetry": 0.82, "Vzz_axis": "at 32° to its shortest bond (to Se)", "isotope": "63Cu", "quadrupole_coupling_size_MHz": 4.95, "highest_NQR_line_MHz": 2.74}, "Ni1": {"Vzz_1e21_V_per_m2": 5.8, "asymmetry": 0.58, "isotope": "61Ni", "quadrupole_coupling_size_MHz": 22.7, "highest_NQR_line_MHz": 12.0}, "Ni2": {"Vzz_1e21_V_per_m2": 5.21, "asymmetry": 0.63, "isotope": "61Ni", "quadrupole_coupling_size_MHz": 20.4, "highest_NQR_line_MHz": 10.9}, "Sn1": {"Vzz_1e21_V_per_m2": -0.95, "asymmetry": 0.73}, "Sn2": {"Vzz_1e21_V_per_m2": 0.89, "asymmetry": 0.43}, "Se1": {"Vzz_1e21_V_per_m2": 23.7, "asymmetry": 0.31}, "Se2": {"Vzz_1e21_V_per_m2": 24.7, "asymmetry": 0.13}, "Se3": {"Vzz_1e21_V_per_m2": 23.6, "asymmetry": 0.15}, "Se4": {"Vzz_1e21_V_per_m2": 24.0, "asymmetry": 0.26}, "Se5": {"Vzz_1e21_V_per_m2": 23.3, "asymmetry": 0.17}, "Se6": {"Vzz_1e21_V_per_m2": 24.2, "asymmetry": 0.28}, "Se7": {"Vzz_1e21_V_per_m2": 23.7, "asymmetry": 0.27}, "Se8": {"Vzz_1e21_V_per_m2": 24.8, "asymmetry": 0.11}}}, "ground_state": {"method": "r²SCAN", "program": "our DFT code", "energy_above_hull_meV_per_atom": 23, "magnetic_order": "antiferromagnetic"}, "notes_on_the_results": {"notes": ["By Löwdin's projections, Cu1's d orbitals hold 9.77 electrons, and dxy + dx²−y² − (dxz + dyz)/2 − dz² is +0.03, with z along the axis of Vzz; Cu3's d orbitals hold 9.77 electrons, and dxy + dx²−y² − (dxz + dyz)/2 − dz² is −0.01, with z along the axis of Vzz; Cu4's d orbitals hold 9.78 electrons, and dxy + dx²−y² − (dxz + dyz)/2 − dz² is 0.00, with z along the axis of Vzz. These counts move charge from anions to cations, so they compare only between sites with like neighbours, and to about 0.03 electron. A positive imbalance makes Vzz more positive, but uneven p orbitals, which aren't counted, often outweigh it.", "The gradient at Ni1 and Ni2 is less sure than the known error says. In our repeats of gradients over 0.3 × 10²¹ V/m² that passed our other checks, our DFT code's and VASP's sizes differed by over a quarter at 17 of 48 sites of Ni and 12 of 44 of Ir, against 4% of all others.", "Where the asymmetry is near 1, Vzz's sign and axis say little.", "The remaining notes are on the crystal's structure and ground state.", "The crystal's relaxation began in space group I-4 with 8 atoms in the primitive cell, and didn't keep that symmetry.", "Calculated moments can open a gap as narrow as this crystal's in one that is really a metal, as r²SCAN's do in TaSe₂, though a real gap may also be wider."]}, "run_times": {"this_property": ["Our DFT code, r²SCAN single point with electric field gradients (32 atoms, 256 k-points, spin-polarised): 20 min on 32 vCPUs (Intel Xeon).", "Our DFT code, r²SCAN single point (32 atoms, 256 k-points, spin-polarised): 21 min on 32 vCPUs (Intel Xeon).", "Together these used 22 vCPU-hours."]}}